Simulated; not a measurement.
{"series": "Core levels after adsorption of trimethylsilyl compounds, Me3SiX, on bare Ta(110)", "what_changes": "the group X", "about": "These values are gathered from the members' own records, and the series may have further members that aren't given here. A pair of members is compared in the methods that have both. The methods disagree on it if two put it in opposite orders, each by more than any stated margin, and it's otherwise too close to tell if one is within that margin. Signs are counted likewise. A percentage is null where the mean size is within the margin. Agreement between methods doesn't show that they're right.", "quantities": [{"quantity": "Si 2p3/2 binding energy from the Fermi level, in eV", "methods_and_checks": ["Plane-wave PAW DFT in VASP 6.6.1, as the difference of total energies with and without a core hole, corrected on a surface for the hole's periodic images. Each functional takes the same structure, which r²SCAN+rVV10 in our DFT code relaxed, mostly from a learned potential's proposal. Each element's binding energies are tied to one measured line, so the functionals' agreement on their size shows little, and it's their changes between members that test them. The runs have a frozen core, and on our test molecules r²SCAN's 2p shifts of Al, Si, P and S were on average 6 to 7% larger than all-electron PySCF's, by up to 0.6 eV, and some metals' were off by as large a share or more. A small shift whose initial- and final-state parts nearly cancel can be off by a larger one. A member with unlike atoms of an element gives the sort that its note names. Unless the quantity names an element, that atom can be of another element from one member to the next, as the one that binds comes first. Outside metals each face has its own zero, its vacuum level, so a change of binding energy between faces includes that of their potentials, and spectra wouldn't show it as it stands. Members can differ in their site and coverage, and their own records have the known errors."], "members": [{"member": "SiMe3Cl", "note": "2p3/2 of Si in SiMe3Cl, bonded to 3 C and Cl; its own record has a doubt; its sort is unchecked against measurements", "r²SCAN": 101.28, "RPBE": 101.14, "PBEsol": 101.17}, {"member": "SiMe3(NMe2)", "note": "2p3/2 of Si in SiMe3(NMe2), bonded to N and 3 C; its sort is unchecked against measurements", "r²SCAN": 101.36, "RPBE": 101.32, "PBEsol": 101.27}, {"member": "SiMe3(NHSiMe3)", "note": "2p3/2 of Si in SiMe3(NHSiMe3), bonded to N and 3 C; its sort is unchecked against measurements", "r²SCAN": 101.42, "RPBE": 101.37, "PBEsol": 101.32}], "agreement": {"margin": 0.1, "all methods": {"on_each_member's_sign": {"agree": 3, "disagree": 0}, "on_each_pair's_order": {"agree": 1, "disagree": 0, "too_close_to_tell": 2}}, "RPBE against r²SCAN": {"on_each_member's_sign": {"agree": 3, "disagree": 0}, "on_each_pair's_order": {"agree": 1, "disagree": 0, "too_close_to_tell": 2}, "mean_difference": -0.0767, "mean_absolute_difference_as_percent_of_the_mean_size": 0.1, "mean_absolute_difference_in_changes_between_members_as_percent_of_their_mean_size": null}, "PBEsol against r²SCAN": {"on_each_member's_sign": {"agree": 3, "disagree": 0}, "on_each_pair's_order": {"agree": 1, "disagree": 0, "too_close_to_tell": 2}, "mean_difference": -0.1, "mean_absolute_difference_as_percent_of_the_mean_size": 0.1, "mean_absolute_difference_in_changes_between_members_as_percent_of_their_mean_size": null}}}, {"quantity": "shift of the named atom's line from the free molecule's, in eV", "methods_and_checks": ["Plane-wave PAW DFT in VASP 6.6.1, as the difference of total energies with and without a core hole, corrected on a surface for the hole's periodic images. Each functional takes the same structure, which r²SCAN+rVV10 in our DFT code relaxed, mostly from a learned potential's proposal. Each element's binding energies are tied to one measured line, so the functionals' agreement on their size shows little, and it's their changes between members that test them. The runs have a frozen core, and on our test molecules r²SCAN's 2p shifts of Al, Si, P and S were on average 6 to 7% larger than all-electron PySCF's, by up to 0.6 eV, and some metals' were off by as large a share or more. A small shift whose initial- and final-state parts nearly cancel can be off by a larger one. A member with unlike atoms of an element gives the sort that its note names. Unless the quantity names an element, that atom can be of another element from one member to the next, as the one that binds comes first. Outside metals each face has its own zero, its vacuum level, so a change of binding energy between faces includes that of their potentials, and spectra wouldn't show it as it stands. Members can differ in their site and coverage, and their own records have the known errors."], "members": [{"member": "SiMe3Cl", "note": "2p3/2 of Si in SiMe3Cl, bonded to 3 C and Cl; counted from free SiMe3Cl's Si bonded to 3 C and Cl; its own record has a doubt; its sort is unchecked against measurements", "r²SCAN": -0.74, "RPBE": -1.01, "PBEsol": -0.84}, {"member": "SiMe3(NMe2)", "note": "2p3/2 of Si in SiMe3(NMe2), bonded to N and 3 C; counted from free SiMe3(NMe2)'s Si bonded to N and 3 C; its sort is unchecked against measurements", "r²SCAN": 0.4, "RPBE": 0.19, "PBEsol": 0.29}, {"member": "SiMe3(NHSiMe3)", "note": "2p3/2 of Si in SiMe3(NHSiMe3), bonded to N and 3 C; counted from free SiMe3(NHSiMe3)'s Si bonded to N and 3 C; its sort is unchecked against measurements", "r²SCAN": 0.41, "RPBE": 0.23, "PBEsol": 0.32}], "agreement": {"margin": 0.1, "all methods": {"on_each_member's_sign": {"agree": 3, "disagree": 0}, "on_each_pair's_order": {"agree": 2, "disagree": 0, "too_close_to_tell": 1}}, "RPBE against r²SCAN": {"on_each_member's_sign": {"agree": 3, "disagree": 0}, "on_each_pair's_order": {"agree": 2, "disagree": 0, "too_close_to_tell": 1}, "mean_difference": -0.22, "mean_absolute_difference_as_percent_of_the_mean_size": 42.6, "mean_absolute_difference_in_changes_between_members_as_percent_of_their_mean_size": 7.8}, "PBEsol against r²SCAN": {"on_each_member's_sign": {"agree": 3, "disagree": 0}, "on_each_pair's_order": {"agree": 2, "disagree": 0, "too_close_to_tell": 1}, "mean_difference": -0.1, "mean_absolute_difference_as_percent_of_the_mean_size": 19.4, "mean_absolute_difference_in_changes_between_members_as_percent_of_their_mean_size": 1.7}}}, {"quantity": "C 1s binding energy from the Fermi level, in eV", "methods_and_checks": ["Plane-wave PAW DFT in VASP 6.6.1, as the difference of total energies with and without a core hole, corrected on a surface for the hole's periodic images. Each functional takes the same structure, which r²SCAN+rVV10 in our DFT code relaxed, mostly from a learned potential's proposal. Each element's binding energies are tied to one measured line, so the functionals' agreement on their size shows little, and it's their changes between members that test them. The runs have a frozen core, and on our test molecules r²SCAN's 2p shifts of Al, Si, P and S were on average 6 to 7% larger than all-electron PySCF's, by up to 0.6 eV, and some metals' were off by as large a share or more. A small shift whose initial- and final-state parts nearly cancel can be off by a larger one. A member with unlike atoms of an element gives the sort that its note names. Unless the quantity names an element, that atom can be of another element from one member to the next, as the one that binds comes first. Outside metals each face has its own zero, its vacuum level, so a change of binding energy between faces includes that of their potentials, and spectra wouldn't show it as it stands. Members can differ in their site and coverage, and their own records have the known errors."], "members": [{"member": "SiMe3Cl", "note": "1s of C in SiMe3Cl, bonded to 3 H and Si; its own record has a doubt; its sort is unchecked against measurements. With a hole in every cell the work function is under 2 eV, so the species probably draws too many electrons.", "r²SCAN": 285.09, "RPBE": 285.1, "PBEsol": 285.05}, {"member": "SiMe3(NMe2)", "note": "1s of C in SiMe3(NMe2), bonded to 3 H and Si; its own record has a doubt; its sort is unchecked against measurements. With a hole in every cell the work function is under 2 eV, so the species probably draws too many electrons.", "r²SCAN": 285.31, "RPBE": 285.23, "PBEsol": 285.23}, {"member": "SiMe3(NHSiMe3)", "note": "1s of C in SiMe3(NHSiMe3), bonded to 3 H and Si, and to Ta of the surface; its sort is unchecked against measurements", "r²SCAN": 284.03, "RPBE": 284.07, "PBEsol": 284.08}], "agreement": {"margin": 0.1, "all methods": {"on_each_member's_sign": {"agree": 3, "disagree": 0}, "on_each_pair's_order": {"agree": 3, "disagree": 0}}, "RPBE against r²SCAN": {"on_each_member's_sign": {"agree": 3, "disagree": 0}, "on_each_pair's_order": {"agree": 3, "disagree": 0}, "mean_difference": -0.01, "mean_absolute_difference_as_percent_of_the_mean_size": 0.0, "mean_absolute_difference_in_changes_between_members_as_percent_of_their_mean_size": 9.4}, "PBEsol against r²SCAN": {"on_each_member's_sign": {"agree": 3, "disagree": 0}, "on_each_pair's_order": {"agree": 3, "disagree": 0}, "mean_difference": -0.0233, "mean_absolute_difference_as_percent_of_the_mean_size": 0.0, "mean_absolute_difference_in_changes_between_members_as_percent_of_their_mean_size": 10.2}}}, {"quantity": "shift from the substrate's own line, of a surface atom that the species has changed, in eV", "methods_and_checks": ["Plane-wave PAW DFT in VASP 6.6.1, as the difference of total energies with and without a core hole, corrected on a surface for the hole's periodic images. Each functional takes the same structure, which r²SCAN+rVV10 in our DFT code relaxed, mostly from a learned potential's proposal. Each element's binding energies are tied to one measured line, so the functionals' agreement on their size shows little, and it's their changes between members that test them. The runs have a frozen core, and on our test molecules r²SCAN's 2p shifts of Al, Si, P and S were on average 6 to 7% larger than all-electron PySCF's, by up to 0.6 eV, and some metals' were off by as large a share or more. A small shift whose initial- and final-state parts nearly cancel can be off by a larger one. A member with unlike atoms of an element gives the sort that its note names. Unless the quantity names an element, that atom can be of another element from one member to the next, as the one that binds comes first. Outside metals each face has its own zero, its vacuum level, so a change of binding energy between faces includes that of their potentials, and spectra wouldn't show it as it stands. Members can differ in their site and coverage, and their own records have the known errors."], "members": [{"member": "SiMe3Cl", "note": "4f7/2 of surface Ta bonded to 10 Ta, and to Cl of the species; its sort is unchecked against measurements", "r²SCAN": 0.47, "RPBE": 0.44, "PBEsol": 0.45}, {"member": "SiMe3(NMe2)", "note": "4f7/2 of surface Ta bonded to 10 Ta, and to N of the species; its sort is unchecked against measurements", "r²SCAN": 0.74, "RPBE": 0.7, "PBEsol": 0.71}, {"member": "SiMe3(NHSiMe3)", "note": "4f7/2 of surface Ta bonded to 10 Ta, and to N of the species; its sort is unchecked against measurements", "r²SCAN": 0.85, "RPBE": 0.8, "PBEsol": 0.82}], "agreement": {"margin": 0.1, "all methods": {"on_each_member's_sign": {"agree": 3, "disagree": 0}, "on_each_pair's_order": {"agree": 2, "disagree": 0, "too_close_to_tell": 1}}, "RPBE against r²SCAN": {"on_each_member's_sign": {"agree": 3, "disagree": 0}, "on_each_pair's_order": {"agree": 2, "disagree": 0, "too_close_to_tell": 1}, "mean_difference": -0.04, "mean_absolute_difference_as_percent_of_the_mean_size": 5.8, "mean_absolute_difference_in_changes_between_members_as_percent_of_their_mean_size": 5.3}, "PBEsol against r²SCAN": {"on_each_member's_sign": {"agree": 3, "disagree": 0}, "on_each_pair's_order": {"agree": 3, "disagree": 0}, "mean_difference": -0.0267, "mean_absolute_difference_as_percent_of_the_mean_size": 3.9, "mean_absolute_difference_in_changes_between_members_as_percent_of_their_mean_size": 2.6}}}, {"quantity": "N 1s binding energy from the Fermi level, in eV", "methods_and_checks": ["Plane-wave PAW DFT in VASP 6.6.1, as the difference of total energies with and without a core hole, corrected on a surface for the hole's periodic images. Each functional takes the same structure, which r²SCAN+rVV10 in our DFT code relaxed, mostly from a learned potential's proposal. Each element's binding energies are tied to one measured line, so the functionals' agreement on their size shows little, and it's their changes between members that test them. The runs have a frozen core, and on our test molecules r²SCAN's 2p shifts of Al, Si, P and S were on average 6 to 7% larger than all-electron PySCF's, by up to 0.6 eV, and some metals' were off by as large a share or more. A small shift whose initial- and final-state parts nearly cancel can be off by a larger one. A member with unlike atoms of an element gives the sort that its note names. Unless the quantity names an element, that atom can be of another element from one member to the next, as the one that binds comes first. Outside metals each face has its own zero, its vacuum level, so a change of binding energy between faces includes that of their potentials, and spectra wouldn't show it as it stands. Members can differ in their site and coverage, and their own records have the known errors."], "members": [{"member": "SiMe3(NMe2)", "note": "1s of N in SiMe3(NMe2), bonded to 2 C and Si, and to Ta of the surface; its sort is unchecked against measurements", "r²SCAN": 399.72, "RPBE": 399.7, "PBEsol": 399.8}, {"member": "SiMe3(NHSiMe3)", "note": "1s of N in SiMe3(NHSiMe3), bonded to H and 2 Si, and to Ta of the surface; its sort is unchecked against measurements", "r²SCAN": 398.88, "RPBE": 398.86, "PBEsol": 398.92}], "agreement": {"margin": 0.1, "all methods": {"on_each_member's_sign": {"agree": 2, "disagree": 0}, "on_each_pair's_order": {"agree": 1, "disagree": 0}}, "RPBE against r²SCAN": {"on_each_member's_sign": {"agree": 2, "disagree": 0}, "on_each_pair's_order": {"agree": 1, "disagree": 0}, "mean_difference": -0.02, "mean_absolute_difference_as_percent_of_the_mean_size": 0.0, "mean_absolute_difference_in_changes_between_members_as_percent_of_their_mean_size": 0.0}, "PBEsol against r²SCAN": {"on_each_member's_sign": {"agree": 2, "disagree": 0}, "on_each_pair's_order": {"agree": 1, "disagree": 0}, "mean_difference": 0.06, "mean_absolute_difference_as_percent_of_the_mean_size": 0.0, "mean_absolute_difference_in_changes_between_members_as_percent_of_their_mean_size": 4.8}}}]}